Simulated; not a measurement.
{"formula": "PbVO3", "space_group": "P4mm", "property": "lattice thermal conductivity", "of": {"temperature_K": 300}, "method": {"name": "the phonons' Boltzmann equation with three-phonon, four-phonon and isotope scattering but none by spins, and wave-like tunnelling between branches, on forces from r²SCAN+U", "program": "The DFT code, phono3py 4.13 and FourPhonon 1.3, with our own scripts for the force constants", "known_error": "In our test of r²SCAN near 300 K on 44 crystals that are bonded in three dimensions, it lay typically 13% above single crystals' measured values and 50% above polycrystals', and one in ten was off by a factor of 2. None of those was a metal or a magnet, or held hydrogen."}, "notes": ["The conductivity is a mean over directions, for the perfect lattice as it is at 0 K, whether or not that survives to this temperature.", "The force constants were fitted to the forces in 82 randomly displaced supercells, with Born charges found by perturbation theory with PBEsol+U, on the crystal as relaxed in that, with a U of 2.4 eV on V.", "The forces are those of the antiferromagnetic state that was calculated, at 0 K. Heat that the spins carry is left out, and so is their scattering of phonons. That scattering would lower the lattice's part, above all where the spins are disordered. In our test at 300 K, MnF₂, MnO and MnTe, and NiO and Fe₂O₃ with a U, came out at 0.7 to 1.4 times their measured conductivities, but Cr₂O₃ at 3.4 times.", "The strongest bonds set the cubic forces' share, which says little of a loosely held atom.", "The carriers' medians are weighted by the heat that each mode carries, and that of the free path needn't be the product of the other two. These medians follow whichever modes still carry the heat, so more scattering can raise them.", "Branches are counted from the lowest at each wavevector.", "The phonons' mesh has 2,475 wavevectors, and a listed mode's share of the heat is that of all its equivalent wavevectors together. The modes nearest Γ also stand for the longer waves that the mesh misses, so their shares, and those of the lowest frequencies, depend on the mesh.", "Tunnelling between branches is in the conductivity, and is left out of the shares of the heat and of the medians.", "The grains' walls are taken to scatter every phonon. The values by axis within one grain include tunnelling.", "The crystal is taken as perfectly ordered, and any mixing of its elements on one kind of site, as in a solid solution, would usually lower the conductivity, and greatly if their masses differ widely.", "An element's sites are numbered in the order in which the structure lists them.", "The heat capacity and the diffusivity too are the vibrations' alone.", "Wavevectors q are in the reciprocal axes of the conventional cell.", "The vibrations are calculated without spin–orbit coupling, which can shift them with such heavy atoms.", "The remaining notes are on the crystal's structure and ground state.", "The measured crystal that matches it was made under high pressure, and may be only metastable at normal pressure.", "r²SCAN+U can choose the wrong magnetic order, or give one to a crystal that really has none.", "A U can give moments to a compound with one d electron that really has none, as it does the metal SrVO₃, and VO₂, whose ions really pair."], "values": {"conductivity_W_per_m_K": 11, "conductivity_by_axis_W_per_m_K": {"a": 13, "b": 13, "c": 7.8}, "isotopically_pure_conductivity_W_per_m_K": 11, "conductivity_in_100_nm_grains_W_per_m_K": 6.3, "conductivity_by_axis_within_one_100_nm_grain_W_per_m_K": {"a": 7.5, "b": 7.5, "c": 3.9}, "frequency_below_which_heat_is_carried_in_100_nm_grains_cm-1": {"50%": 62, "90%": 331}, "percent_of_heat_by_the_lowest_three_branches_in_100_nm_grains": 72, "lattice_thermal_diffusivity_mm2_per_s": 4.7, "isochoric_heat_capacity_MJ_per_m3_K": 2.41, "heat_carriers": {"median_free_path_nm": 84, "median_speed_km_per_s": 2.3, "median_lifetime_ps": 41, "percent_of_heat_capacity_that_carries_half_the_heat": 1.3}, "frequency_below_which_heat_is_carried_cm-1": {"50%": 49, "90%": 228}, "percent_of_heat_by_frequency_cm-1": {"0 to 50": 52, "50 to 100": 33, "100 to 150": 0, "150 to 200": 4, "200 to 250": 2, "250 to 300": 2, "300 to 350": 3, "over 350": 5}, "percent_of_heat_by_branch": {"1": 33, "2": 26, "3": 25, "4": 1, "5": 2, "6": 2, "7 to 15": 10}, "modes_that_carry_the_most_heat": [{"branch": 3, "at": "q = (1/15, 0, 0)", "equivalent_wavevectors": 4, "frequency_cm-1": 28, "speed_km_per_s": 4.5, "lifetime_ps": 110, "percent_of_heat": 3.5}, {"branch": 3, "at": "q = (1/15, 0, 1/11)", "equivalent_wavevectors": 8, "frequency_cm-1": 37, "speed_km_per_s": 4.1, "lifetime_ps": 73, "percent_of_heat": 3.5}, {"branch": 3, "at": "q = (1/15, 1/15, 0)", "equivalent_wavevectors": 4, "frequency_cm-1": 44, "speed_km_per_s": 4.7, "lifetime_ps": 81, "percent_of_heat": 2.4}, {"branch": 3, "at": "q = (1/15, 1/15, 1/11)", "equivalent_wavevectors": 8, "frequency_cm-1": 49, "speed_km_per_s": 4.3, "lifetime_ps": 53, "percent_of_heat": 2.4}, {"branch": 2, "at": "q = (1/15, 0, 0)", "equivalent_wavevectors": 4, "frequency_cm-1": 21, "speed_km_per_s": 3.4, "lifetime_ps": 130, "percent_of_heat": 2.4}, {"branch": 3, "at": "q = (0, 0, 1/11)", "equivalent_wavevectors": 2, "frequency_cm-1": 23, "speed_km_per_s": 3.5, "lifetime_ps": 220, "percent_of_heat": 2.3}, {"branch": 2, "at": "q = (1/15, 0, 1/11)", "equivalent_wavevectors": 8, "frequency_cm-1": 26, "speed_km_per_s": 3.0, "lifetime_ps": 84, "percent_of_heat": 2.1}, {"branch": 2, "at": "q = (2/15, 1/15, 1/11)", "equivalent_wavevectors": 16, "frequency_cm-1": 38, "speed_km_per_s": 2.8, "lifetime_ps": 59, "percent_of_heat": 1.9}], "heat_capacity_weighted_anharmonic_linewidth_percent_of_frequency": 1.8, "cubic_forces_at_classical_thermal_displacements_percent_of_harmonic": 17, "four_phonon_percent_of_heat_carrying_phonons_scattering": 9, "tunnelling_percent_of_conductivity": 2}, "structure": {"cell": {"a": 3.79, "c": 4.771}, "sites": [["Pb", "1a", 0, 0, 0], ["V", "1b", 0.5, 0.5, 0.4317], ["O", "1b", 0.5, 0.5, 0.7766], ["O", "2c", 0.5, 0, 0.3068]], "relaxed_in": "r²SCAN+U (U = 1 eV on V)", "starting_structure": "a measured one from the Crystallography Open Database"}, "ground_state": {"method": "r²SCAN+U", "program": "dft", "energy_above_hull_meV_per_atom": 15, "magnetic_order": "antiferromagnetic"}, "notes_on_the_results": {"notes": ["The conductivity would be 11% higher without four-phonon scattering, and 1% lower in the relaxation-time approximation.", "Our own correction for the longest sound waves, which phono3py's mesh samples poorly, gives 10% of the conductivity.", "By the fitted force constants, the lowest optical mode at Γ is 130 cm⁻¹, moving the atoms mostly perpendicular to c, with 34% of its kinetic energy on O (20% on O1 and 14% on O2), 34% on V and 32% on Pb; and the lowest mode of the waves that double the cell, at Z, is 56 cm⁻¹, moving the atoms mostly perpendicular to c, with 89% of its kinetic energy on Pb. A mode can be low because its atoms are heavy, so these shares needn't show which atom is held most loosely.", "A separate calculation of its harmonic spectrum, by frozen waves, found no imaginary mode at its own wavevectors."]}, "run_times": {"this_property": ["Drawing of randomly displaced supercells: 2 s on 4 vCPUs (Intel Xeon).", "r²SCAN+U single point, 39 runs (spin-polarised): from 30 s (40 atoms, 9 k-points) to 4.2 min (40 atoms, 18 k-points) on 4 vCPUs, summing to 52 min.", "r²SCAN+U single point, 41 runs (spin-polarised): from 11 s (30 atoms, 12 k-points) to 49 s (50 atoms, 12 k-points) on 16 vCPUs, summing to 17 min.", "r²SCAN+U single point, 6 runs (50 atoms, spin-polarised): from 3 s (2×2×2 k-mesh) to 5 s (24 k-points) on one H100 GPU, summing to 25 s.", "PBEsol+U single point, 4 runs (10 atoms, spin-polarised): from 4 s to 8 s (both of those: 75 k-points) on 4 vCPUs, summing to 20 s.", "PBEsol+U search for the lowest filling of the orbitals, 2 runs (10 atoms, 16 k-points, spin-polarised, light settings): 5 to 6 s each on 4 vCPUs.", "PBEsol+U relaxation (10 atoms, 75 k-points, spin-polarised, 8 steps): 4 s on one H100 GPU.", "PBEsol+U relaxation (10 atoms, 288 k-points, spin-polarised, 2 steps): 9 s on 4 vCPUs (AMD EPYC 9R45).", "PBEsol+U single point with band energies (10 atoms, 288 k-points, bands at 61 k-points, spin-polarised): 8 s on 16 vCPUs (AMD EPYC).", "PBEsol+U single point with band energies (10 atoms, 288 k-points, bands at 22 k-points, spin-polarised): 3 s on one H100 GPU.", "PBEsol+U DFPT permittivity and Born charges with their ground state (10 atoms, 5×5×5 k-mesh, 6×6×6 k-mesh for the field's response in a reduced basis, 10×10×10 k-mesh for the sum of the electric susceptibility, spin-polarised): 5.2 min on 4 vCPUs (Intel Xeon).", "phono3py and FourPhonon, phonon Boltzmann transport with three-phonon scattering and randomly sampled four-phonon processes, after a fit of force constants to given forces (5 atoms, 2,475 three-phonon q-points): 3.2 min on 16 vCPUs (AMD EPYC).", "Together these used 9.3 vCPU-hours and 32 s of an H100."]}}